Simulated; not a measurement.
{"formula": "BaSrSi", "space_group": "F-43m", "property": "refractive index and optical absorption", "method": {"name": "r²SCAN by independent particles, moved to HSE06's gap, without excitons, local fields, phonons or spin–orbit coupling", "program": "dft", "known_error": "In our tests on 54 crystals with direct gaps over 1.2 eV, it missed the refractive index measured below the gap by 3% on average, while Abbe numbers were about a quarter too high, and absorption near the edge was often only half the measured."}, "caution": "Some of these results are doubtful; see the notes after them.", "structure": {"cell": {"a": 7.839}, "sites": [["Ba", "4a", 0, 0, 0], ["Sr", "4b", 0.5, 0.5, 0.5], ["Si", "4c", 0.25, 0.25, 0.25]], "relaxed_in": "r²SCAN", "starting_structure": "a calculated one from the Open Quantum Materials Database"}, "values": {"refractive_index_at_long_wavelengths": 3.19, "electronic_permittivity": 10.2, "refractive_index_at_589_nm": 4.07, "abbe_number": null, "onset_of_direct_absorption_at_1_per_μm_eV": 0.71, "onset_above_band_gap_eV": 0.12, "onset_of_direct_absorption_at_10_per_μm_eV": 1.67, "direct_absorption_at_589_nm_per_μm": 25, "efficiency_of_an_ideal_solar_cell_0.5_μm_thick_by_direct_absorption_percent": 16.8}, "ground_state": {"method": "r²SCAN", "program": "dft", "energy_above_hull_meV_per_atom": 54, "magnetic_order": "none"}, "notes_on_the_results": {"notes": ["Every transition is moved up by 0.23 eV, which makes the least direct gap 0.58 eV, as in HSE06. That is also its band gap.", "The transition across r²SCAN's least direct gap, at X, is forbidden or nearly so: its Kane energy 2|p|²/m is under 0.01 eV. The first transition at that point whose mean Kane energy is 1 eV or more lies 1.26 eV higher.", "Up to 8 eV, the mean ε₂, smoothed by 0.1 eV, has peaks of 16 at 2.5 eV, 13 at 3.4 eV and 8.5 at 4.0 eV.", "Light of 589 nm lies above the direct gap, so the index there is the real part of a complex one, which we haven't tested and which can change fast with the wavelength. The index doesn't rise from 656 nm to 486, where it is 3.95 and 3.34, so it has no Abbe number.", "Sunlight (AM1.5G) offers 63.0 mA/cm² above the band gap of 0.58 eV, of which a film 500 nm thick on a mirror, with no reflection at its front, absorbs 57.9. With only the radiative loss of a perfect absorber with that gap, a film's efficiency would be 16.8%.", "The onsets share the error of HSE06's gap. In our tests on 27 semiconductors to which it gave under 1 eV, HSE06 missed the measured gap by 0.2 eV on average.", "The remaining notes are on the crystal's structure and ground state.", "The crystal lies 54 meV per atom above another structure of this formula, one built by analogy with a form of BaCaSi, in space group Pnma.", "In r²SCAN, a gap as narrow as this crystal's is often half the real one, or less."]}, "run_times": {"this_property": ["HSE06 single point with band energies (3 atoms, 5×5×5 k-mesh, bands at 2 k-points): 15 s on 16 vCPUs (Intel Xeon).", "r²SCAN single point with independent-particle optics (3 atoms, 7×7×7 k-mesh, 43 bands, k·p interpolation between the k-points): 20 s on 4 vCPUs (Intel Xeon).", "r²SCAN single point with independent-particle optics (3 atoms, 7×7×7 k-mesh, 1 k-point for the optics, 15 empty bands): 8 s on 4 vCPUs (Intel Xeon).", "Together these used 5.9 vCPU-minutes."]}}